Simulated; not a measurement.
{"formula": "VPt9Sn2", "space_group": "P4/mmm", "property": "relaxed structure and formation energy", "method": {"name": "r²SCAN", "program": "our DFT code", "known_error": "On magnetic metals in our tests, it missed measured formation enthalpies by 0.08 eV per atom and volumes by 2% on average. Its competing phases and elements may have used any of our builds. Put on one zero, their energies agreed within 0.13 meV per atom in nine of ten, but about one magnetic run in fifty ended in another state."}, "notes": ["A learned potential took the relaxation's first steps, and DFT finished it. No distortion of lower symmetry was looked for, except any that an order of spins or orbitals brings, so the crystal may be unstable against one.", "The values with spin–orbit coupling rest on a further run, with no atom moved and the spins started along c. All the others leave it out. In our tests on six compounds, our DFT code and VASP differed by 0.01 eV per atom on average in the coupling's effect on the formation energy.", "The hull is built from a list of measured and predicted phases of these elements, in the same method. Most of those were relaxed by a learned potential and then loosely by DFT, which in a few left the potential's cell as it was.", "In our tests the cohesive energies of 22 transition metals missed by 0.4 eV per atom on average, and a compound carries its elements' errors in proportion.", "The states at the Fermi level are averaged over about 0.1 eV.", "A label such as Pt1 counts that element's sites, in the structure's order.", "The formation energy is relative to bcc V, fcc Pt and grey Sn.", "Our list of phases has no other structure of this formula, so none was compared.", "r²SCAN puts grey tin, the reference for Sn, about 0.1 eV per atom too far below white tin, the metal (against the real difference in Mehl et al., arXiv:2010.07168). So a metal's formation energy can be about 0.1 eV too high for each Sn atom, as our fit to measured intermetallics also finds, with a wide scatter. That changes its energy above the hull only where elemental Sn is a competing phase.", "r²SCAN can give a metal moments that are too large, or that the real one lacks, and can choose the wrong order."], "caution": "Some of these results are doubtful; see the notes after them.", "structure": {"cell": {"a": 3.977, "c": 11.999}, "sites": [["V", "1a", 0, 0, 0], ["Pt", "1c", 0.5, 0.5, 0], ["Pt", "2e", 0, 0.5, 0.5], ["Pt", "2h", 0.5, 0.5, 0.3296], ["Pt", "4i", 0, 0.5, 0.157], ["Sn", "2g", 0, 0, 0.3294]], "relaxed_in": "r²SCAN", "before_relaxation": {"source": "a calculated one, made by putting other elements into a structure from the Materials Project or the Crystallography Open Database and relaxing it with the learned potential PET-OMat", "space_group": "P4/mmm", "cell": {"a": 4.018, "c": 12.018}, "sites": [["V", "1a", 0, 0, 0], ["Pt", "1c", 0.5, 0.5, 0], ["Pt", "2e", 0, 0.5, 0.5], ["Pt", "2h", 0.5, 0.5, 0.3287], ["Pt", "4i", 0, 0.5, 0.1549], ["Sn", "2g", 0, 0, 0.33]]}}, "values": {"formation_energy_eV_per_atom": -0.432, "energy_above_hull_meV_per_atom": 4, "cohesive_energy_eV_per_atom": 5.63, "band_gap_eV": 0.0, "states_at_fermi_level_per_eV_per_atom": 0.43, "unenhanced_sommerfeld_coefficient_mJ_per_K2_per_mol_of_atoms": 1.02, "density_g_per_cm3": 17.89, "volume_Å3_per_atom": 15.81, "magnetic_order": "ferromagnetic", "kind_of_order_is_decided_in_this_method": false, "net_moment_μB_per_formula_unit": 1.3, "formation_energy_with_spin_orbit_eV_per_atom": -0.401, "band_gap_with_spin_orbit_eV": 0.0, "states_at_fermi_level_with_spin_orbit_per_eV_per_atom": 0.41, "dimensions_of_bonding": 3, "is_polar": false, "nearest_neighbours_Å": {"Pt–Pt": 2.74, "V–Pt": 2.74, "Pt–Sn": 2.81}, "neighbours": {"V": "12 Pt (8 at 2.74 and 4 at 2.81 Å) [cuboctahedron]", "Pt1": "8 Pt at 2.74 Å and 4 V at 2.81 Å [cuboctahedron]", "Pt2": "8 Pt (4 at 2.81 and 4 at 2.85 Å) and 4 Sn at 2.85 Å [cuboctahedron]", "Pt3": "4 Sn at 2.81 Å and 8 Pt (4 at 2.85 and 4 at 2.87 Å) [cuboctahedron]", "Pt4": "2 V at 2.74 Å, 8 Pt (2 at 2.74, 4 at 2.81 and 2 at 2.87 Å) and 2 Sn at 2.87 Å [cuboctahedron]", "Sn": "12 Pt (4 at 2.81, 4 at 2.85 and 4 at 2.87 Å) [cuboctahedron]"}, "shortest_distances_of_other_pairs_Å": {"V–Sn": 3.95, "V–V": 3.98, "Sn–Sn": 3.98}, "lowest_mixture_of_other_formulas": [{"formula": "Pt3Sn", "space_group": "Pm-3m", "share_of_atoms": 0.667, "formation_energy_eV_per_atom": -0.393, "structure_is_from": "the Materials Project"}, {"formula": "VPt3", "space_group": "Pm-3m", "share_of_atoms": 0.333, "formation_energy_eV_per_atom": -0.524, "structure_is_from": "the Materials Project"}], "energy_above_that_mixture_meV_per_atom": 4}, "notes_on_the_results": {"notes": ["The magnetic order is undecided, since the lowest states are too close to rank with confidence."]}, "run_times": {"relaxation_and_ground_state": ["The learned potential PET-OMat, first guess at the structure, which DFT may not use (12 atoms): 7 s on 4 vCPUs (AMD EPYC).", "Our DFT code, r²SCAN single point, 4 runs (12 atoms): from 13 s (50 k-points, spin-polarised) to 25 s (256 k-points, spin-polarised, light settings) on 4 vCPUs (AMD EPYC), summing to 77 s.", "Our DFT code, r²SCAN single point, 9 runs (spin-polarised): from 17 s (24 atoms, 128 k-points, light settings) to 67 s (24 atoms, 324 k-points) on 16 vCPUs (AMD EPYC), summing to 4.9 min.", "Our DFT code, r²SCAN relaxation (12 atoms, 196 k-points, spin-polarised, 5 steps): 16 s on 16 vCPUs (AMD EPYC).", "Our DFT code, r²SCAN single point with band energies (12 atoms, 648 k-points, bands at 126 k-points, spin-polarised): 37 s on 16 vCPUs (AMD EPYC).", "Our DFT code, r²SCAN single point with density of states (12 atoms, 150 k-points, 1,200-point k-mesh for the density of states, spin-polarised): 13 s on 16 vCPUs (AMD EPYC).", "Our DFT code, r²SCAN+SOC single point with density of states (12 atoms, 150 k-points, 1,200-point k-mesh for the density of states): 54 s on 16 vCPUs (AMD EPYC).", "Together these used 1.9 vCPU-hours."]}}